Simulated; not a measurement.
{"formula": "MgCd7Te8", "space_group": "F-43m", "property": "point defect", "of": {"defect": "interstitial H"}, "method": {"name": "DD-RSH-CAM supercell at one k-point, with the atoms held where r²SCAN+rVV10 left them after a search in PBEsol, and corrected for its size", "program": "VASP 6.6.1, with our DFT code for the band gap and the permittivities, and pydefect 0.10.1 for the correction", "known_error": "Hydrogen's levels were 0.13 eV from measured ones on average in eight semiconductors."}, "notes": ["Charges from +1 to −1 were calculated, in a supercell of 64 atoms whose images lie 13.0 Å apart. There, at one mean-value k-point, away from Γ, VASP relaxed twelve defect structures with PBEsol, and then, with r²SCAN+rVV10, the best at each charge that the defect held. A relaxation stops, often at its first step in the second functional, once it is predicted to gain under 4 meV more in the first or 8 meV in the second, and that gain is counted. One that runs out of steps may have up to 50 meV left. The size correction (after Kumagai and Oba) uses a static permittivity of 9.9.", "Only its likeliest places were calculated, so a lower one may have been missed. Only the nearest neighbours are listed, so longer bonds may be left out.", "The remaining notes are on the crystal's structure and ground state.", "The gap in r²SCAN+rVV10 is typically 20 to 30% too narrow, by our tests.", "With spin–orbit coupling a gap in r²SCAN+rVV10 is usually too narrow, so it needn't be nearer the real one than the gap without."], "caution": "The crystal's structure or ground state is in some doubt; see the notes after the results.", "values": {"host_band_gap_eV": 2.19, "stable_charges": [1, -1], "transition_levels": [{"charges": "+1/-1", "above_valence_band_eV": 1.37, "below_conduction_band_eV": 0.82}]}, "structure": {"cell": {"a": 13.013}, "sites": [["Mg", "4a", 0, 0, 0], ["Cd", "4b", 0.5, 0.5, 0.5], ["Cd", "24g", 0.0007, 0.25, 0.25], ["Te", "16e", 0.1236, 0.1236, 0.1236], ["Te", "16e", 0.625, 0.625, 0.625]], "relaxed_in": "r²SCAN+rVV10", "starting_structure": "an ordered model of a disordered alloy, made by putting other elements into a structure from the Materials Project or the Crystallography Open Database and relaxing it with the learned potential PET-OMat"}, "ground_state": {"method": "r²SCAN+rVV10", "program": "our DFT code", "energy_above_hull_meV_per_atom": 1, "magnetic_order": "none"}, "notes_on_the_results": {"notes": ["VASP then ran DD-RSH-CAM on three of the defect's structures and on the perfect cell, with the atoms held. Those are the states that were stable in r²SCAN or might become so, and the hybrid hasn't tested any other charge. The valence-band top is the perfect cell's highest level, moved by r²SCAN's step from its k-point to the true top, and the gap of 2.2 eV is DD-RSH-CAM's by our DFT code. These values leave out spin–orbit coupling, which narrows the ground state's gap by 0.26 eV. DD-RSH-CAM's share of exact exchange falls from 100% at short range to 14% at long range, which is the inverse of the crystal's electronic permittivity, and is half way between at 0.4 Å.", "As the Fermi level rises through the gap, the defect's charge goes from +1 to −1. (+1/−1) lies 1.37 eV above the valence-band top and 0.82 eV below the conduction-band bottom. It takes more than one electron at once (negative U), and there the charge 0 lies 0.51 eV higher.", "Counting from the valence-band top, the study from r²SCAN+rVV10's energies, in HSE06's gap of 1.8 eV, has (+1/−1) at 1.06 eV. That puts (+1/−1) 0.69 eV below HSE06's conduction-band bottom.", "At a charge of +1, it has 1 Te at 1.68 Å. At a charge of −1, it has 1 Mg at 1.84 Å and 1 Cd at 1.98 Å, and one Mg atom has moved 0.8 Å towards it.", "The remaining notes are on the crystal's structure and ground state.", "The ground state's band edges weren't searched for again with spin–orbit coupling, so its gap with that may be too wide."]}, "run_times": {"this_property": ["Our DFT code, r²SCAN DFPT permittivity and Born charges with their ground state (16 atoms, 4×4×4 k-mesh, 4×4×4 k-mesh for the density and further k-points of its own for the field's response): 8.3 min on 4 vCPUs (Intel Xeon Platinum 8375C).", "Our DFT code, RPA@r²SCAN dielectric matrix at one q-point with its ground state (16 atoms, 1 k-point, 2,298 empty bands, 100 eV screening cutoff): 56 s on 16 vCPUs (AMD EPYC).", "Our DFT code, DD-RSH-CAM single point (16 atoms, 3×3×3 k-mesh): 72 s on 16 vCPUs (AMD EPYC).", "Our DFT code, r²SCAN single point, 2 runs (16 atoms): 9 s (16 k-points) and 15 s (4×4×4 k-mesh) on 4 vCPUs (AMD EPYC).", "Our DFT code, r²SCAN single point with band energies, 3 runs (16 atoms): from 10 s (16 k-points, bands at 2 k-points) to 31 s (16 k-points, bands at 22 k-points) on 4 vCPUs, summing to 62 s.", "Our DFT code, HSE06 single point (16 atoms, 3×3×3 k-mesh): 90 s on 16 vCPUs (AMD EPYC).", "Our DFT code, r²SCAN DFPT Γ-point phonons, permittivity and Born charges with their ground state (16 atoms, 4×4×4 k-mesh, 4×4×4 k-mesh for the density and further k-points of its own for the field's response): 2.1 min on 16 vCPUs (AMD EPYC).", "pydefect, finite-size charge corrections, 17 runs: 2 to 5 s each on 4 vCPUs (AMD EPYC), summing to 44 s.", "Its runs, timed or not, include those on the perfect crystal, and the semilocal search for the defect's structures."]}}